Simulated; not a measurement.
{"formula": "Ba8Bi4O17", "space_group": "P1", "property": "surface energy and band edges", "of": {"face": "(0 1 -1)", "terminations": ["half a plane of O, with O at 0.13 Å and O at 0.33 Å beneath it as cut", "half a plane of O, with O at 0.16 Å and Bi at 0.27 Å beneath it as cut"]}, "method": {"name": "r²SCAN on a slab", "program": "dft"}, "notes": ["The cut leaves half of one plane on each side, and a face that ends in a whole plane can have very different values.", "The slab's two sides differ, so its energy and stress are their means, and any pair of numbers is in the order of the terminations.", "The slab is bare and stoichiometric. A learned potential (PET-OMat) chose its cut.", "The values leave out spin–orbit coupling.", "The remaining notes are on the crystal's structure and ground state.", "The gap in r²SCAN is typically 20 to 30% too narrow, by our tests."], "caution": "Some of these results are doubtful; see the notes after them.", "values": {"mean_surface_energy_J_per_m2": null, "ionisation_energy_eV": null, "electron_affinity_eV": null}, "structure": {"cell": {"a": 6.281, "b": 6.312, "c": 14.055, "alpha": 102.6, "beta": 102.38, "gamma": 90.25}, "sites": [["Ba", "1a", 0, 0, 0], ["Ba", "1a", 0.0845, 0.6147, 0.1698], ["Ba", "1a", 0.1819, 0.2287, 0.321], ["Ba", "1a", 0.3598, 0.3812, 0.6905], ["Ba", "1a", 0.5073, 0.495, 0.0008], ["Ba", "1a", 0.6472, 0.7251, 0.3207], ["Ba", "1a", 0.7621, 0.3086, 0.4933], ["Ba", "1a", 0.8612, 0.9127, 0.6879], ["Bi", "1a", 0.2684, 0.805, 0.5044], ["Bi", "1a", 0.428, 0.9435, 0.8431], ["Bi", "1a", 0.5946, 0.1034, 0.1624], ["Bi", "1a", 0.9259, 0.4489, 0.8368], ["O", "1a", -0.0025, 0.5995, 0.4333], ["O", "1a", 0.0754, 0.0514, 0.5573], ["O", "1a", 0.0698, 0.5409, 0.987], ["O", "1a", 0.13, 0.6917, 0.8062], ["O", "1a", 0.1727, 0.2149, 0.8156], ["O", "1a", 0.3296, 0.9337, 0.1832], ["O", "1a", 0.4195, 0.3858, 0.1864], ["O", "1a", 0.4231, 0.7881, 0.6467], ["O", "1a", 0.4311, 0.0451, -0.0017], ["O", "1a", 0.4246, 0.0112, 0.4426], ["O", "1a", 0.4478, 0.5578, 0.4385], ["O", "1a", 0.6736, 0.6756, 0.8588], ["O", "1a", 0.7157, 0.1924, 0.8548], ["O", "1a", 0.7522, 0.8179, 0.1253], ["O", "1a", 0.7617, 0.1308, 0.3125], ["O", "1a", 0.783, 0.3551, 0.6841], ["O", "1a", 0.8417, 0.2823, 0.1337]], "relaxed_in": "r²SCAN", "starting_structure": "a calculated one from the Alexandria database", "slab": {"atoms": 174, "thickness_A": 18.4, "surface_cell": {"a": 6.28, "b": 27.53, "gamma": 90.4}}}, "ground_state": {"method": "r²SCAN", "program": "dft", "energy_above_hull_meV_per_atom": 12, "magnetic_order": "none"}, "notes_on_the_results": {"notes": ["As cut, the slab has an electric field inside, from a polar cut or from charge that passes between its sides, and it wasn't relaxed. Another termination of this face needn't have one. Such a field tilts a slab's levels, and makes its energy depend on its thickness. So its figures are unreliable, and none is given as a value.", "The cut breaks 11.6 Ba–O (2.48 to 3.10 Å) and 5.8 Bi–O (2.05 to 2.39 Å) bonds per nm², besides 4.6 Ba–O (3.49 to 3.54 Å) and 0.6 Bi–O (2.71 Å) contacts, for the two new faces together."], "on_the_method": {"known_error": "None applies, since it gives no value."}}, "run_times": {"this_property": ["The learned potential PET-OMat, first guess at the structure, which DFT may not use (29 atoms): 14 s on 4 vCPUs (AMD EPYC).", "The learned potential PET-OMat, screening and relaxations of candidate slabs, 4 runs (at most 128 atoms): from 4.9 min (1 face) to 19 min (16 faces) on 16 vCPUs, summing to 38 min.", "r²SCAN single point, 31 runs: from 14 s (29 atoms, 32 k-points) to 17 min (174 atoms, 20 k-points, cell with vacuum) on 16 vCPUs (AMD EPYC), summing to 1.8 h.", "r²SCAN relaxation in a fixed cell, 5 runs (cell with vacuum): from 29 s (29 atoms, 9 k-points, 6 steps) to 4.0 min (58 atoms, 36 k-points, 10 steps) on 16 vCPUs (AMD EPYC), summing to 9.4 min.", "HSE06 single point with band energies (29 atoms, 24 k-points, bands at 4 k-points): 79 s on 32 vCPUs (AMD EPYC).", "r²SCAN single point with band energies, 3 runs: from 10 s (29 atoms, 18 k-points, bands at 1 k-point) to 2.7 min (87 atoms, 10 k-points, bands at 17 k-points, cell with vacuum) on 16 vCPUs (AMD EPYC), summing to 3.2 min.", "HSE06 single point, 2 runs (cell with vacuum): 2.1 min (29 atoms, 16 k-points) and 2.8 min (58 atoms, 6 k-points) on 16 vCPUs (AMD EPYC).", "Together these used 44 vCPU-hours.", "These runs were for 6 cuts of its faces together."]}}